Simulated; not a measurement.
{"formula": "Nd2O2(CN2)", "space_group": "P-3m1", "property": "refractive index and optical absorption", "method": {"name": "r²SCAN by independent particles, moved to HSE06's gap, without excitons, local fields, phonons or spin–orbit coupling", "program": "our DFT code"}, "notes": ["Local fields, which are strong in a molecule or a molecular ion, would lower the index most along its bonds, and can halve the birefringence, though they hardly changed a carbonate's. The 4f electrons of Nd are held in the core, so every transition from or to them is missing, and the real crystal can absorb light below these onsets.", "The remaining notes are on the crystal's structure and ground state.", "Nd is calculated as trivalent, with its 4f electrons held in the core, so their moment and levels are left out. Its PAW file is pslibrary's, regenerated with an added f projector that was set by agreement with VASP.", "The gap in r²SCAN is usually too narrow, but the 4f levels that are left out, above all Pr's and Tb's, can really lie inside a wide gap, and make the real one narrower still."], "values": {"refractive_index_at_long_wavelengths": 1.97, "electronic_permittivity": 3.87, "refractive_index_at_589_nm": 2.01, "refractive_index_at_589_nm_by_polarisation": {"across c": 1.89, "along c": 2.22}, "birefringence_at_long_wavelengths": 0.297, "birefringence_at_589_nm": 0.325, "abbe_number": 34, "onset_of_direct_absorption_at_1_per_μm_eV": 5.4, "onset_above_band_gap_eV": 0.43, "onset_of_direct_absorption_at_10_per_μm_eV": 5.79, "direct_absorption_at_589_nm_per_μm": 0, "efficiency_of_an_ideal_solar_cell_0.5_μm_thick_by_direct_absorption_percent": 0.0}, "structure": {"cell": {"a": 3.904, "c": 8.341}, "sites": [["Nd", "2d", "1/3", "2/3", 0.3193], ["C", "1a", 0, 0, 0], ["O", "2d", "1/3", "2/3", 0.6034], ["N", "2c", 0, 0, 0.1473]], "relaxed_in": "r²SCAN", "starting_structure": "a calculated one from the Materials Project"}, "ground_state": {"method": "r²SCAN", "program": "our DFT code", "energy_above_hull_meV_per_atom": 0, "magnetic_order_without_4f_moments": "none"}, "notes_on_the_results": {"notes": ["Every transition is moved up by 0.84 eV, which makes the least direct gap 4.97 eV, as in HSE06. That is also its band gap.", "The transition across r²SCAN's least direct gap, at Γ, is forbidden or nearly so: its Kane energy 2|p|²/m is under 0.01 eV. The first transition at that point whose mean Kane energy is 1 eV or more lies 0.81 eV higher.", "Direct absorption that is under 1 per μm, but can still matter in a thick piece, begins at the least direct gap of 4.97 eV.", "The polarisations' onsets lie close together: their spread, from where one reaches 1 per μm to where all do, is 0.02 eV.", "Up to 12 eV, the mean ε₂, smoothed, has peaks of 6.6 at 7.8 eV, 5.6 at 9.8 eV and 4.5 at 10.6 eV.", "The onsets share the error of HSE06's gap. In our tests on crystals other than halides to which it gave 4 to 6 eV, HSE06 missed 14 measured band gaps by 0.4 eV on average, nearly always too narrow, and 28 edges of absorption by as much, either way.", "The remaining notes are on the crystal's structure and ground state.", "An estimate puts this formula's other structure higher. It rests on a stored DFT result in VASP's r²SCAN, shifted by a fit to the scale of our DFT code's r²SCAN. Only the shift depends on a structure that a learned potential relaxed."], "on_the_method": {"known_error": "We have no test with 4f electrons held in the core, and in our tests on 54 other crystals with direct gaps over 1.2 eV, it missed the refractive index measured below the gap by 3% on average."}}, "run_times": {"this_property": ["Our DFT code, HSE06 single point with band energies (7 atoms, 75 k-points, bands at 6 k-points): 25 s on 16 vCPUs (AMD EPYC).", "Our DFT code, r²SCAN single point with independent-particle optics, 2 runs (7 atoms, 196 k-points): 8 s (1 k-point for the optics, 24 empty bands) and 2.3 min (34 empty bands) on 4 vCPUs.", "Together these used 16 vCPU-minutes."]}}